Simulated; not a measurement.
{"formula": "Ca2CoZrO6", "space_group": "P2_1/c", "property": "electric field gradients and quadrupole couplings", "method": {"name": "r²SCAN+U (U = 2.3 eV on Co)", "program": "dft", "known_error": "In our tests on 74 crystals, none a known magnet or with a U, 83 quadrupole couplings lay typically 10% from the measured ones, but small ones can be far off, and in four salts with nearly degenerate d orbitals Fe's Mössbauer splittings were mostly 1.6 to 3 times too large."}, "notes": ["The gradients are for atoms at rest. Vzz is the tensor's principal value of largest size. A coupling is the size of eQVzz/h, for the isotope's tabulated quadrupole moment Q (Stone, IAEA, INDC(NDS)-0833, 2021). A site's number counts its element's sites in the structure's order.", "The remaining notes are on the crystal's structure and ground state.", "In our tests on oxides, the gap in r²SCAN with a U missed measured ones by 0.5 eV on average, and was about as often too wide as too narrow.", "r²SCAN+U can choose the wrong magnetic order, or give one to a crystal that really has none."], "caution": "The crystal's structure or ground state is in some doubt; see the notes after the results.", "values": {"sites": {"Ca": {"Vzz_1e21_V_per_m2": -2.17, "asymmetry": 0.37, "isotope": "43Ca", "quadrupole_coupling_size_MHz": 2.14, "highest_NQR_line_MHz": 0.451}, "Co": {"Vzz_1e21_V_per_m2": 14.2, "asymmetry": 0.07, "isotope": "59Co", "quadrupole_coupling_size_MHz": 145, "highest_NQR_line_MHz": 31.0}, "Zr": {"Vzz_1e21_V_per_m2": -1.37, "asymmetry": 0.5, "isotope": "91Zr", "quadrupole_coupling_size_MHz": 5.81, "highest_NQR_line_MHz": 1.67}, "O1": {"Vzz_1e21_V_per_m2": 8.88, "asymmetry": 0.1, "isotope": "17O", "quadrupole_coupling_size_MHz": 5.5, "highest_NQR_line_MHz": 1.65}, "O2": {"Vzz_1e21_V_per_m2": 8.68, "asymmetry": 0.08, "isotope": "17O", "quadrupole_coupling_size_MHz": 5.37, "highest_NQR_line_MHz": 1.61}, "O3": {"Vzz_1e21_V_per_m2": 8.87, "asymmetry": 0.24, "isotope": "17O", "quadrupole_coupling_size_MHz": 5.49, "highest_NQR_line_MHz": 1.63}}}, "structure": {"cell": {"a": 5.41, "b": 5.489, "c": 9.36, "beta": 124.81}, "sites": [["Ca", "4e", 0.2377, 0.0439, 0.7483], ["Co", "2a", 0, 0, 0], ["Zr", "2d", 0.5, 0, 0.5], ["O", "4e", 0.1525, 0.2208, 0.4578], ["O", "4e", 0.2355, 0.6984, 0.4574], ["O", "4e", 0.3186, 0.0214, 0.2374]], "relaxed_in": "r²SCAN+U (U = 2.3 eV on Co)", "starting_structure": "a guess, made by putting other elements into a known structure and scaling its cell"}, "ground_state": {"method": "r²SCAN+U", "program": "dft", "energy_above_hull_meV_per_atom": 65, "magnetic_order": "antiferromagnetic"}, "notes_on_the_results": {"notes": ["Among the atoms of Co, Vzz lies along 2 different directions.", "By Löwdin's projections, Co's d orbitals hold 7.02 electrons, and dxy + dx²−y² − (dxz + dyz)/2 − dz² is +0.46, with z along the axis of Vzz. These counts move charge from anions to cations, so they compare only between sites with like neighbours, and to about 0.03 electron. A positive imbalance makes Vzz more positive, but uneven p orbitals, which aren't counted, often outweigh it.", "The gradients are those of the magnetic state, whose order, uneven filling of the orbitals or slight distortion can give a site a gradient or an asymmetry that the structure's symmetry forbids. Where it makes a site's atoms differ, the largest is given. Vzz runs from −2.17 to −2.08 at Ca and from −1.37 to −1.20 at Zr. An NQR line leaves out the hyperfine field of that order, which would split it.", "The remaining notes are on the crystal's structure and ground state.", "The electrons with a U may settle in several states, and this is the lowest that a search found in this cell."]}, "run_times": {"this_property": ["r²SCAN+U single point with electric field gradients (20 atoms, 180 k-points, spin-polarised): 66 s on 16 vCPUs (AMD EPYC).", "r²SCAN+U single point (20 atoms, 180 k-points, spin-polarised): 2.0 min on 16 vCPUs (AMD EPYC).", "Together these used 49 vCPU-minutes."]}}